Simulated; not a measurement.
{"formula": "CsPt2Se3", "space_group": "R-3m", "property": "Raman spectrum", "method": {"name": "harmonic modes at Γ, from force constants by displacements in r²SCAN+rVV10, and Born charges and Raman tensors by perturbation theory in r²SCAN, with Placzek's formula for a powder's areas at 532 nm and 300 K, off resonance", "program": "The DFT code, with our own scripts for the modes, their symmetries and their areas", "known_error": "In our tests on 40 insulators, half of 110 measured Raman lines were met within 1.4%, and nine in ten within 7%; the line of largest area was the one that is measured strongest in 8 of 10 crystals (whose spectra we took from memory), and no efficiency was set against a measured one."}, "notes": ["Strongest means of largest area. Widths aren't calculated, and a narrow line may stand taller.", "Only a few kinds of bond are examined in naming a mode's motion, so it may also stretch others.", "The values leave out spin–orbit coupling.", "The remaining notes are on the crystal's structure and ground state.", "The gap in r²SCAN+rVV10 is typically 20 to 30% too narrow, by our tests.", "With spin–orbit coupling a gap in r²SCAN+rVV10 is usually too narrow, so it needn't be nearer the real one than the gap without."], "caution": "Some of these results are doubtful; see the notes after them.", "values": {"lines_allowed_by_symmetry": 7, "strongest_line_cm-1": 210, "strongest_line_percent_of_area": 42, "strongest_line_efficiency_1e-9_per_cm_per_sr": 5600, "total_efficiency_1e-9_per_cm_per_sr": 13000, "lines": [{"frequency_cm-1": 51, "symmetry": "Eg", "area_percent_of_strongest": 1, "kinetic_energy_and_motion": "Cs 100%"}, {"frequency_cm-1": 70, "symmetry": "A1g", "area_percent_of_strongest": 2, "kinetic_energy_and_motion": "Cs 99%"}, {"frequency_cm-1": 168, "symmetry": "Eg", "area_percent_of_strongest": 69, "kinetic_energy_and_motion": "Se 100%"}, {"frequency_cm-1": 182, "symmetry": "Eg", "area_percent_of_strongest": 56, "kinetic_energy_and_motion": "Se 100%; stretches Pt–Se"}, {"frequency_cm-1": 200, "symmetry": "A1g", "area_percent_of_strongest": 5, "kinetic_energy_and_motion": "Se 100%"}, {"frequency_cm-1": 210, "symmetry": "A1g", "area_percent_of_strongest": 100, "kinetic_energy_and_motion": "Se 100%; stretches Pt–Se"}, {"frequency_cm-1": 213, "symmetry": "Eg", "area_percent_of_strongest": 5, "kinetic_energy_and_motion": "Se 100%; stretches Pt–Se"}], "optical_modes_by_where_symmetry_allows_them": {"Raman": "3A1g + 4Eg", "infrared": "5A2u + 7Eu", "neither Raman nor infrared": "2A1u + A2g"}, "mean_electronic_permittivity": 8.37}, "structure": {"cell": {"a": 7.399, "c": 21.166}, "sites": [["Cs", "6c", 0, 0, 0.1995], ["Pt", "3a", 0, 0, 0], ["Pt", "9e", 0.5, 0, 0], ["Se", "18h", 0.1624, 0.8376, 0.6075]], "relaxed_in": "r²SCAN+rVV10", "starting_structure": "a calculated one from the Materials Project"}, "ground_state": {"method": "r²SCAN+rVV10", "program": "dft", "energy_above_hull_meV_per_atom": 0, "magnetic_order": "none"}, "notes_on_the_results": {"notes": ["The line at 168 cm⁻¹ is 69% as strong as the strongest, so the calculation's error could make them change places.", "In the vibration at 210 cm⁻¹, with the largest move of an atom taken as 0.1 Å, the first-order changes of length include −0.03 to +0.10 Å for Pt–Se (2.45 to 2.52 Å long, and changing most at 2.52) and −0.01 to +0.04 Å for Cs–Se (3.69 to 4.02 Å long, and changing most at 3.69).", "With a least direct gap of only 1.19 eV in r²SCAN+rVV10, the Raman strengths are rough, and in our test a gap of 1.2 eV gave ZnO the wrong strongest line. They grow fast as a gap narrows, so any error in the gap shows in them, and a laser of 2.33 eV that is near the real gap, or above it, gives other strengths, by resonance.", "A separate calculation of its harmonic spectrum, by frozen waves, found no imaginary mode at its own wavevectors."]}, "run_times": {"this_property": ["r²SCAN+rVV10 finite-difference Γ-point phonons with their ground state (12 atoms, 108 k-points): 1.7 min on 16 vCPUs (AMD EPYC).", "r²SCAN DFPT permittivity and Born charges with their ground state (12 atoms, 108 k-points, further k-points of its own for the field's response): 61 s on 16 vCPUs (AMD EPYC).", "r²SCAN DFPT Raman tensors and χ⁽²⁾ with their ground state (12 atoms, 3×3×3 k-mesh, 6×6×6 k-mesh for the density and further k-points of its own for the field's response): 6.4 min on 16 vCPUs (Intel Xeon).", "Together these used 2.4 vCPU-hours."]}}